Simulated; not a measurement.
{"fragment": "Sc(CH3NC(CH3)NCH2)(Me-amd)2", "formula": "ScC12H26N6", "abbreviations": {"Me-amd": "N,N'-dimethylacetamidinate, C4H9N2"}, "face": "Al₃Sc(111)", "about": "Part of a network of reactions for the thermal atomic layer deposition of Al3Sc on itself. The slab was cut from the crystal at rev-vdW-DF2's lattice (a = 4.094 Å), and is 7.3 Å thick, with its lowest 50% of atoms held and Al and Sc outermost. In rev-vdW-DF2 it had the lowest surface energy of 9 endings of 5 low-index faces that aren't polar, each in its smallest cell, at chemical potentials midway between those of the film's equilibria with its two neighbouring solids. In rev-vdW-DF2's tests of this slab with Cl, CO and an adatom, a finer k-mesh than the energies' moved an energy of adsorption by up to 0.03 eV (2.3%), a wider cell (where the site was the same) by 0.04 eV (2.8%), and more held layers by 0.11 eV (7.6%), where the percentages are of those energies' mean size.", "method": "Plane-wave PAW DFT. rev-vdW-DF2 made the structures and vibrations, from starts that learned potentials proposed, and r²SCAN+rVV10, optB88-vdW and RPBE are single points on those structures. optB88-vdW is close kin to rev-vdW-DF2, so their agreement shows little, and RPBE has no dispersion, so it binds large fragments too weakly. A star marks what is adsorbed. Each fragment is alone in its cell on a clean face, where a film that grows is crowded and rough. Energies are electronic, with no zero-point energy unless they say so. The slab is Al84Sc28, with its lowest 56 atoms held, in a cell of 2.03 nm² by 27.5 Å, with a dipole correction. Its k-mesh is 2×2 shifted for structures and 2×2 shifted for energies, which are extrapolated from a Gaussian smearing of 0.2 eV. Each energy had a search for lower electronic states. rev-vdW-DF2's also tested for a magnet, and the other methods have spin only where it found one. Free molecules and solids were relaxed in rev-vdW-DF2 too, in cells and meshes of their own, and each method has one cutoff for them and the slab. Atoms count as bonded within 1.22 times the sum of their covalent radii plus 0.1 Å, and hollows of different stacking aren't told apart. Wavenumbers are with the slab held still, so by the reduced mass the stretch of a bond to one of its atoms is too low, by up to about half where that atom is much the lighter.", "search": "The learned potential PET-MAD relaxed 112 starts, which were made by docking it at random sites. It then tried 96 changes to the lowest. Another learned potential relaxed 144 more starts. DFT relaxed 4 of the proposed structures.", "known_errors": ["Against 9 binding energies of H, O and small molecules on Ru, Rh and Ir, derived from measurements, the mean absolute error was 0.33 eV (29% of the mean size) in rev-vdW-DF2, 0.49 (43%) in r²SCAN+rVV10, 0.33 (29%) in optB88-vdW and 0.29 (25%) in RPBE. In rev-vdW-DF2, all of them were too strong. RPBE's error is mostly that of NH₃ and two alkanes, which it binds too weakly or not at all. In rev-vdW-DF2, 7 differences between them of over 0.2 eV (0.61 on average) were 25% off, and 100% had the right sign. So rev-vdW-DF2 missed our pass mark (0.2 eV and 25%, with differences under 50% off and 85% right in sign). Trends between faces are barely tested. No measured case had a halogen, a precursor or a large ligand, or was on Mo or a compound.", "In all 26 whole reactions that were checked against tabulated enthalpies (of metal halides, carbonyls and RuO₄), all four methods put the way from the gaseous precursor to the film too far uphill, by a mean 1.6 to 1.9 eV a molecule (47% to 57% of the mean size). Their spread doesn't show this error, and how it's shared among the steps is unknown.", "A random 75 early fragments were searched again, about three times as hard and from another seed. In rev-vdW-DF2 that found a state over 0.1 eV lower (3% of a mean formation energy) in 6 of them, by at most 0.8 eV. The larger ones among them had had about 50 to 65 starts on PET-MAD, where later ones have 112."], "first_starts_that_became_something_else_on_PET-MAD": {"Sc(Me-amd)2* + CH3NC(CH3)NCH2*": 1, "Sc(CH3NC(CH3)NCH2)(Me-amd)* + Me-amd*": 1}, "formation_energy_eV": {"reaction": "Sc(solid) + 12 CH4(g) + 6 NH3(g) → Sc(CH3NC(CH3)NCH2)(Me-amd)2* + 20 H2(g)", "rev-vdW-DF2": 7.65, "r²SCAN+rVV10": 9.15, "optB88-vdW": 7.03, "RPBE": 13.56, "range": "6.53 eV, 70% of their mean size (2.12 eV without RPBE)", "signs": "agree"}, "in_rev-vdW-DF2": {"bonded": "Sc to 3 Al and 1 Sc; C to 1 Al and 1 Sc; H to 1 Sc; N to 1 Al; N to 1 Sc (×2)", "bonds_to_the_slab_Å": {"Sc1–Al(s)": [2.97, 3.1, 3.17], "Sc1–Sc(s)": [3.66], "C2–Al(s)": [2.25], "C2–Sc(s)": [2.53], "H4–Sc(s)": [2.25], "N5–Al(s)": [1.98], "N11–Sc(s)": [2.29], "N20–Sc(s)": [2.35]}, "own_bonds_Å": {"Sc1–N5": 2.49, "C2–N5": 1.47, "N5–C6": 1.36, "C6–C7": 1.5, "C6–N11": 1.33, "N11–C12": 1.47, "Sc1–N20": 2.32, "C16–N20": 1.47, "Sc1–C21": 2.67, "N20–C21": 1.38, "C21–C22": 1.5, "Sc1–N26": 2.23, "C21–N26": 1.31, "N26–C27": 1.45, "Sc1–N35": 2.2, "C31–N35": 1.44, "Sc1–C36": 2.62, "N35–C36": 1.34, "C36–C37": 1.51, "Sc1–N41": 2.21, "C36–N41": 1.33, "N41–C42": 1.45}, "bader_charge_e": -1.18, "bader_charges_e": {"Sc1": 1.8, "C2": -0.31, "N5": -1.41, "C6": 0.95, "C7": 0.01, "N11": -1.21, "C12": 0.3, "C16": 0.3, "N20": -1.22, "C21": 0.96, "C22": 0.0, "N26": -1.22, "C27": 0.34, "C31": 0.37, "N35": -1.2, "C36": 0.99, "C37": 0.0, "N41": -1.2, "C42": 0.35}, "work_function_eV": {"clean": 4.43, "with_it": 3.09}, "d_band_centre_of_the_bonded_atoms_when_clean_eV": 1.96, "largest_move_of_a_slab_atom_Å": 0.32, "poses_and_their_eV_above_it_on_the_structures_mesh": [["Sc to 3 Al and 1 Sc; C to 1 Al and 1 Sc; H to 1 Sc; N to 1 Al; N to 1 Sc (×2)", 0.0], ["Sc to 3 Al; C to 1 Al and 1 Sc; H to 1 Sc; N to 1 Al (×2); N to 1 Sc (×2)", 0.05], ["Sc to 3 Al and 1 Sc; C to 1 Al; N to 1 Sc (×2); N to 1 Al", 0.16], ["Sc to 3 Al and 1 Sc; C to 1 Al and 1 Sc; N to 1 Al and 1 Sc; N to 1 Sc (×2); N to 1 Al", 0.31]], "structure_Å": "Sc1 0.00 0.00 2.39; C2 3.32 1.04 1.69; H3 4.12 0.96 2.45; H4 2.77 1.97 1.99; N5 2.40 -0.10 1.73; C6 2.60 -1.20 2.51; C7 3.51 -1.11 3.70; H8 3.24 -1.83 4.48; H9 3.49 -0.10 4.14; H10 4.54 -1.33 3.38; N11 1.99 -2.32 2.15; C12 2.06 -3.48 3.05; H13 1.47 -4.30 2.62; H14 3.10 -3.85 3.15; H15 1.66 -3.25 4.05; C16 -2.81 1.70 3.13; H17 -2.38 2.62 2.70; H18 -3.90 1.78 3.05; H19 -2.53 1.68 4.20; N20 -2.25 0.54 2.41; C21 -2.51 -0.69 2.98; C22 -3.77 -0.97 3.76; H23 -4.57 -0.28 3.47; H24 -3.58 -0.86 4.84; H25 -4.11 -2.00 3.58; N26 -1.54 -1.56 2.83; C27 -1.66 -2.91 3.35; H28 -1.82 -2.92 4.44; H29 -2.50 -3.45 2.87; H30 -0.75 -3.47 3.11; C31 0.51 -1.02 5.67; H32 1.49 -1.07 6.20; H33 0.28 -2.05 5.34; H34 -0.25 -0.74 6.41; N35 0.54 -0.15 4.52; C36 0.62 1.18 4.65; C37 0.82 1.87 5.97; H38 1.22 1.19 6.73; H39 -0.13 2.28 6.34; H40 1.51 2.72 5.86; N41 0.48 1.84 3.50; C42 0.46 3.29 3.50; H43 -0.24 3.71 4.24; H44 0.13 3.64 2.51; H45 1.46 3.73 3.68; Sc(s) -2.79 0.72 0.13; Al(s) 1.86 -0.19 -0.18; Al(s) -0.71 -1.24 -0.22; Al(s) -0.11 1.78 -0.15; Sc(s) 2.65 2.63 -0.16; Al(s) 4.81 0.77 0.02; Sc(s) 1.53 -3.04 0.03"}, "run_times": ["a search for a fragment's poses with the learned potential PET-MAD (157 atoms): 3,635 s on 16 vCPUs (AMD EPYC).", "relaxations with a learned potential, and not DFT (157 atoms): 52 s on one shared H100.", "rev-vdW-DF2 relaxation of a slab, 5 runs (112 to 157 atoms): 53 to 869 s each on 16 vCPUs (AMD EPYC).", "rev-vdW-DF2 single point on a slab, with a search for lower electronic states, 4 runs (112 to 157 atoms): 47 to 405 s each on 16 vCPUs (AMD EPYC).", "r²SCAN+rVV10 single point on a slab, with a search for lower electronic states, 2 runs (112 to 157 atoms): 153 to 198 s each on 16 vCPUs (AMD EPYC).", "optB88-vdW single point on a slab, with a search for lower electronic states, 2 runs (112 to 157 atoms): 37 to 68 s each on 16 vCPUs (AMD EPYC).", "RPBE single point on a slab, with a search for lower electronic states, 2 runs (112 to 157 atoms): 37 to 55 s each on 16 vCPUs (AMD EPYC).", "rev-vdW-DF2 force constants of an adsorbate by finite differences in the DFT code, 8 runs (157 atoms): 573 to 1,399 s each on 16 vCPUs (AMD EPYC)."]}